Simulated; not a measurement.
{"formula": "BaAu2SiS4", "space_group": "I222", "property": "spin–orbit splittings at the band edges", "method": {"name": "r²SCAN with spin–orbit coupling", "program": "dft", "known_error": "In our tests on 11 semiconductors with no atom heavier than tellurium, r²SCAN's split-off energies were typically 5% under the measured ones (in Carrier and Wei, arXiv:cond-mat/0403409), while its gaps are usually too narrow, and its spin splittings have had only one test against measurement (Sakano et al., arXiv:1205.3005)."}, "notes": ["The bands, and so the gap, were made self-consistent with spin–orbit coupling, with no atom moved.", "Coordinates of k are in the reciprocal axes of the conventional cell.", "The remaining notes are on the crystal's structure and ground state.", "The gap in r²SCAN+rVV10 is typically 20 to 30% too narrow, by our tests."], "values": {"r²SCAN_gap_without_the_coupling_eV": 1.19, "r²SCAN_gap_with_the_coupling_eV": 1.13, "valence_top_at": "near k = (0.05, 0, 1)", "conduction_bottom_at": "Γ", "valence_spin_splitting_meV": 19, "valence_spin_splitting_coefficient_α_eV_Å": 0.29, "conduction_spin_splitting_meV": 0, "conduction_spin_splitting_coefficient_α_eV_Å": 0.21}, "structure": {"cell": {"a": 6.27, "b": 7.654, "c": 7.998}, "sites": [["Ba", "2a", 0, 0, 0], ["Au", "4j", 0, 0.5, 0.1807], ["Si", "2c", 0, 0, 0.5], ["S", "8k", 0.1894, 0.1667, 0.6567]], "relaxed_in": "r²SCAN+rVV10", "starting_structure": "a calculated one, made by putting other elements into a structure from the Materials Project or the Crystallography Open Database and relaxing it with the learned potential PET-OMat"}, "ground_state": {"method": "r²SCAN+rVV10", "program": "dft", "energy_above_hull_meV_per_atom": 29, "magnetic_order": "none"}, "notes_on_the_results": {"notes": ["Without the coupling, neither edge is a threefold level that lies clear of the other bands, so no split-off energy is given.", "Spins at the valence edge: the band's two branches lie 19 meV apart. The edge lies 0.050 Å⁻¹ from the zone-boundary point k = (0, 0, 1), where time reversal makes them meet, and 4.2 meV higher than the band there. Near that point they part by 2αk, with a linear coefficient α of 0.29 eV Å across [1 0 0] and 0.19 along it. The edge's offset is partly in a direction with less splitting, and parts the levels only as 0.034 Å⁻¹ would at the largest α. The spins point towards the point or away from it, in a radial pattern, one way where k lies along [0 1 0] and the other way where it lies across that. Their component along any one axis makes up at most 45% of their squared length, with each direction of k weighted by its splitting squared. Rashba's pattern makes up 0% of the spins' squared length, with the same weights.", "Spins at the conduction edge: the band's two branches lie within 1 meV of each other. Near Γ they part by 2αk, with a linear coefficient α of 0.21 eV Å across [0 0 1] and next to nothing along it. The spins turn the opposite way to k as k goes round the point, in Dresselhaus's pattern. Their component along any one axis makes up at most 53% of their squared length, with each direction of k weighted by its splitting squared. Rashba's pattern makes up 0% of the spins' squared length, with the same weights."]}, "run_times": {"this_property": ["r²SCAN single point, 2 runs (8 atoms): 7 s (45 k-points) and 14 s (6×6×6 k-mesh) on 4 vCPUs (AMD EPYC).", "r²SCAN single point with band energies, 2 runs (8 atoms, 45 k-points): 8 s (bands at 8 k-points) and 17 s (bands at 75 k-points) on 4 vCPUs (AMD EPYC).", "r²SCAN+SOC single point with band energies (8 atoms, 45 k-points, with a search for the band edges over many further k-points): 25 s on 16 vCPUs (AMD EPYC).", "Together these used 9.7 vCPU-minutes."]}}